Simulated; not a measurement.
{"formula": "MoS2", "space_group": "P6_3/mmc", "property": "point defect", "of": {"defect": "Cl on S's site"}, "method": {"name": "r²SCAN+rVV10 supercell at one k-point, searched from several starting structures in PBEsol, corrected for its size, and set against HSE06's band edges, with the energies of the states that are stable or nearly so from a larger supercell of 114 atoms", "program": "VASP 6.6.1, with our DFT code for the band edges and the permittivity, our DFT code for the search for higher spins, and pydefect 0.10.1 for the correction", "known_error": "Twenty donors' levels were 0.15 eV from measured ones on average, but the seven deeper than 0.1 eV were 0.4 off and the worst 1.4; formation energies were 0.5 eV off for Schottky and Frenkel pairs, nearly all in halides, and a like calculation of neutral oxygen vacancies was 0.8 eV off; those tests had no larger supercell."}, "notes": ["Charges from +1 to −1 were calculated, in a supercell of 54 atoms whose images lie 9.5 Å apart. There, at one mean-value k-point, away from Γ, VASP relaxed nine defect structures with PBEsol, and then, with r²SCAN+rVV10, the best at each charge that the defect held. A relaxation stops, often at its first step in the second functional, once it is predicted to gain under 4 meV more in the first or 8 meV in the second, and that gain is counted. One that runs out of steps may have up to 50 meV left. The size correction (after Kumagai and Oba) uses a static permittivity of 5.6 to 14.8 by axis.", "Cl₂ is taken as no richer than at 1000 K and 1 bar, and all else is at 0 K.", "Only the nearest neighbours are listed, so longer bonds may be left out."], "caution": "Some of these results are doubtful; see the notes after them.", "values": {"host_band_gap_eV": 1.44, "stable_charges": [1, 0], "further_charges_may_be_stable": true, "transition_levels": [{"charges": "+1/0", "above_valence_band_eV": null, "below_conduction_band_eV": null}], "formation_energy_with_fermi_level_at_valence_band_top_eV": {"+1": 0.52, "0": null, "-1": 2.91}, "formation_energy_with_fermi_level_in_mid_gap_eV": 1.24, "growth_for_these_energies": {"favours_the_defect": "most", "chemical_potentials_from_elements_at_0_K_eV": {"Cl": -1.93, "S": -1.48}, "in_equilibrium_with": ["solid MoSCl from the Materials Project"]}, "unpaired_electrons": {"+1": 0, "0": 1}}, "structure": {"cell": {"a": 3.176, "c": 12.514}, "sites": [["Mo", "2b", 0, 0, 0.25], ["S", "4f", "1/3", "2/3", 0.1258]], "relaxed_in": "r²SCAN+rVV10", "starting_structure": "a calculated one from the Materials Project"}, "ground_state": {"method": "r²SCAN+rVV10", "program": "our DFT code", "energy_above_hull_meV_per_atom": 5, "magnetic_order": "none"}, "notes_on_the_results": {"notes": ["The perfect crystal gains by a distortion that a defect or a carrier set off in another calculation, so it is probably unstable at 0 K, and these numbers are for the undistorted form.", "Aligned by the mean electrostatic potential, HSE06's valence-band top lies 0.28 eV below r²SCAN+rVV10's, and its conduction-band bottom 0.11 eV above r²SCAN+rVV10's, whose gap is 1.05 eV with the supercell's settings. Unless it is said below, a deep level stays put while those edges move, so its depth changes by that edge's shift.", "With r²SCAN+rVV10, VASP also relaxed the states that are stable or nearly so in a larger supercell, of 114 atoms whose images lie 13.8 Å apart, and corrected them likewise. That changed their energies by −0.07 eV at +1, +0.01 eV at 0, +0.05 eV at 0 with the electron trapped, +0.05 eV at 0 with the electron trapped in another way and −0.02 eV at −1. The results include those changes, while the structures, the relaxation that follows a capture and any other state's energy are the first cell's. Counting from the valence-band top, the first cell alone gave (+1/0) at 0.83 eV. Not all of that is settled. A still larger cell might move (+1/0) by up to as much again, either way.", "It isn't known whether the defect can turn negative.", "At a charge of +1, it has 3 Mo at 2.45 Å, where S had 3 Mo at 2.40 Å. At a charge of 0 the defect has the localised electron. 48% of its orbital is on one Mo, with 18% in all on two more Mo and 8% on one Cl nearby. The first Mo's 5 bonds to S, of 2.40 Å, change by between −0.03 and +0.01 Å, and its bond to Cl, of 2.45 Å, lengthens by 0.26 Å.", "Where a closed shell's last filled and first empty orbitals lay close in energy and were at least partly localised, our DFT code relaxed it in r²SCAN+rVV10 both without spin and as a triplet, in the first supercell. For the charge of −1, where they lay 0.26 eV apart, the triplet was then relaxed in VASP too, and there it lies 0.09 eV lower than the closed shell, and so takes its place. So the spin at −1 is unsure in r²SCAN+rVV10. The spins' order may differ in the larger supercell, where they weren't compared. No state with opposed spins and no net moment was sought.", "The following capture's numbers are only for information, and aren't settled, since the energy of one of its two charges isn't. At a charge of 0 the defect can capture a hole from the valence-band top, which frees 0.95 eV. The atoms then move, by 1.7 amu^½ Å in mass-weighted distance, and give 0.23 eV to phonons, so the emission peaks at 0.72 eV. By the forces that set off that motion, the phonons' mean energy is 28 meV, and so the Huang–Rhys factor is 8.2. That makes the band 0.19 eV wide at half its height in the cold, and 0.27 eV at 300 K. The two states' parabolas cross 0.56 eV up, which is the classical barrier to capture without light. Any error in HSE06's gap passes into these energies.", "At a charge of 0 the electron is loosely trapped. In our tests such ones came out up to 1.1 eV deeper than in HSE06, so that charge's energy and levels aren't settled.", "These numbers aren't settled, and are only for information. With the Fermi level at the valence-band top, the formation energy came out at 1.47 eV at a charge of 0. A localised carrier's energy is from an orbital of the distorted cell without it, and moves with its band edge from r²SCAN to HSE06. Counted from the valence-band top, the runs put the level (+1/0) at 0.95 eV.", "The remaining notes are on the crystal's structure and ground state.", "The crystal lies 5 meV per atom above another structure of this formula, a measured one (COD 1531960) in space group P6_3/mmc too but with its atoms arranged differently.", "At its size, the gap in r²SCAN+rVV10 is typically 20 to 40% too narrow, by our tests, and can be under half the real one."]}, "run_times": {"this_property": ["Our DFT code, r²SCAN single point, 2 runs (6 atoms): 3 s (98 k-points) and 3 s (432 k-points) on 4 vCPUs.", "Our DFT code, r²SCAN single point with band energies, 4 runs (6 atoms): from 3 s (98 k-points, bands at 6 k-points) to 6 s (243 k-points, bands at 4 k-points) on 4 vCPUs, summing to 18 s.", "Our DFT code, HSE06 single point with band energies (6 atoms, 243 k-points, bands at 3 k-points): 27 s on 16 vCPUs (AMD EPYC).", "Our DFT code, r²SCAN DFPT Γ-point phonons, permittivity and Born charges with their ground state (6 atoms, 243 k-points, 243-point k-mesh for the density and further k-points of its own for the field's response): 13 s on 16 vCPUs (AMD EPYC).", "pydefect, finite-size charge corrections, 20 runs: 2 to 4 s each on 4 vCPUs, summing to 62 s.", "Our DFT code, r²SCAN+rVV10 relaxation of a supercell's atoms, to compare its spins, 2 runs (54 atoms, 1 k-point): 27 s (2 steps) and 1.9 min (spin-polarised, 4 steps) on 4 vCPUs (Intel Xeon).", "Its runs, timed or not, include those on the perfect crystal, and any on an element, but not those behind its hull of competing phases."]}}